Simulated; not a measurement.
{"formula": "CrS2", "space_group": "P6_3/mmc", "property": "magnetic ground state among collinear orders", "method": {"name": "r²SCAN+rVV10", "program": "dft", "known_error": "On insulators without a U in our tests, it told rightly whether a magnet has a net moment or is an antiferromagnet in 124 of 135, missed measured ordered moments by 0.4 μB on average, and gave an order to 9 of 22 that really have none. Its competing phases and elements may have used any of our builds. Put on one zero, their energies agreed within 0.13 meV per atom in nine of ten, but about one magnetic run in fifty ended in another state."}, "notes": ["The moments are spins alone, and a site's is that within a sphere whose radius is about 0.4 of its atom's shortest bond.", "Without a U, the gap in r²SCAN+rVV10 of a compound with moments on an open d shell can be several times too narrow."], "caution": "Some of these results are doubtful; see the notes after them.", "structure": {"cell": {"a": 3.108, "c": 12.151}, "sites": [["Cr", "2c", "1/3", "2/3", 0.25], ["S", "4f", "1/3", "2/3", 0.6304]], "relaxed_in": "r²SCAN+rVV10", "starting_structure": "a guess, made by putting other elements into a known structure and scaling its cell"}, "values": {"magnetic_order": "antiferromagnetic", "kind_of_order_is_decided_in_this_method": true, "net_moment_μB_per_formula_unit": 0.0, "site_moments_μB": {"Cr": [1.53, -1.53], "S": [0.05, -0.05]}, "list_of_orders": [{"order": "the ground state's order (spins opposed in 2/3 of the Cr–Cr pairs at 3.11 Å, 1/3 at 5.38 Å and 2/3 at 6.33 Å)", "energy_meV_per_magnetic_atom": -342}, {"order": "spins opposed in 2/3 of the Cr–Cr pairs at 3.11 Å, 2/3 at 5.38 Å and 1/3 at 6.33 Å", "energy_meV_per_magnetic_atom": -305}, {"order": "spins opposed in 2/3 of the Cr–Cr pairs at 3.11 Å, 2/3 at 5.38 Å and 2/3 at 6.33 Å", "energy_meV_per_magnetic_atom": -303}, {"order": "parallel spins (2.1 μB on Cr)", "energy_meV_per_magnetic_atom": 0}]}, "ground_state": {"method": "r²SCAN+rVV10", "program": "dft", "energy_above_hull_meV_per_atom": 177}, "notes_on_the_results": {"notes": ["By their coarse meshes of k-points, the list's energies can be several meV off.", "Another structure of this formula, one from the Materials Project in space group P-3m1, lies 56 meV per atom below the crystal.", "Spins are opposed in 2/3 of the Cr–Cr pairs at 3.11 Å.", "This is the lowest state found from 17 collinear starts. The list's distances and energies, per Cr, are from rougher runs with fewer k-points, on one structure close to the final one. With the two compared states relaxed and with the full k-points, this state lies 94 meV per Cr below the state without moments. The list leaves out further states, from +2.9 up. In the list, the states at −303 and 0 are metals.", "By our own fit to the orders' energies, the Cr–Cr pairs at 3.11 Å favour opposed spins, yet this order has 1/3 of them parallel. So a non-collinear order, which this search leaves out, is likely to be lower.", "In its magnetic order, a distortion strains the crystal by up to 0.4%, which is averaged out in the structure that is given."]}}